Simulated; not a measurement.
{"formula": "YScPtAu", "space_group": "P4mm", "property": "orbital make-up of the electronic states", "method": {"name": "r²SCAN, with Löwdin's projections of the states", "program": "our DFT code", "known_error": "In our tests on 61 crystals, our DFT code and VASP agreed within 0.05 eV on a centre and 1 point on a share nine times in ten, but another choice of orbitals often changes a share by 10 to 60% of itself, and typically moves a centre by 0.1 eV, or by 0.3 for an early metal's d and 0.7 for a metal's p."}, "notes": ["Our DFT code projects the states on free atoms' orbitals, made orthogonal by Löwdin's method, and our own script averages over energy, so counts and shares are approximate.", "A shell's centre is the mean energy of the middle 80% of its filled states, over all its element's atoms, and its marks are the means around their 10% and 90% points. Its count includes its share of the bonds, so a formally empty shell has one too.", "Energies are from the Fermi level, and states are counted down to −12 eV, or −17 for Y 4d and Sc 3d. A shell may have gaps between its marks, so its centre is a mean and needn't be a level. Weight in a distant band can pull a mark far out, and the centre too.", "Densities of states are of both spins, and are converged to about 5%, except beside narrow peaks and in dips. Those at the Fermi level are averaged over about 0.1 eV, so beside a steep edge they take in its tail.", "The rest of the states lies in shells that aren't named, such as most elements' outer s, or in no orbital, as between the atoms. Most metals' empty p shells aren't projected on, so their neighbours' counts and shares take in part of that weight.", "The d shells of Y and Sc are wide enough to take in part of the neighbours' states, so their weight in the filled states and at the Fermi level can be too high.", "These states are calculated without spin–orbit coupling, which would split Au 5d and Pt 5d."], "structure": {"cell": {"a": 3.414, "c": 6.956}, "sites": [["Y", "1a", 0, 0, 0], ["Sc", "1a", 0, 0, 0.4798], ["Pt", "1b", 0.5, 0.5, 0.2651], ["Au", "1b", 0.5, 0.5, 0.715]], "relaxed_in": "r²SCAN", "starting_structure": "a calculated one from the Alexandria database"}, "values": {"filled_shells": {"Y 4d": {"electrons_per_atom": 2.1, "centre_eV": -2.76, "lower_mark_eV": -5.6, "upper_mark_eV": -0.3}, "Sc 3d": {"electrons_per_atom": 1.8, "centre_eV": -2.71, "lower_mark_eV": -5.5, "upper_mark_eV": -0.3}, "Pt 5d": {"electrons_per_atom": 9.0, "centre_eV": -3.57, "lower_mark_eV": -4.7, "upper_mark_eV": -2.3}, "Au 5d": {"electrons_per_atom": 9.6, "centre_eV": -5.17, "lower_mark_eV": -5.8, "upper_mark_eV": -3.9}}, "states_at_the_fermi_level_per_eV_per_atom": 0.69, "mean_states_per_eV_per_atom_in_ranges_from_the_fermi_level": {"−1.5 to 0 eV": 0.49, "−0.3 to 0 eV": 0.65, "0 to 0.3 eV": 0.67, "0 to 1.5 eV": 0.88}, "shares_at_the_fermi_level_percent": {"Y 4d": 28, "Sc 3d": 26, "Pt 5d": 9, "Au 5d": 4, "the rest": 33}, "states_at_the_fermi_level_per_eV_per_atom_of_its_element": {"Y 4d": 0.76, "Sc 3d": 0.72, "Pt 5d": 0.25, "Au 5d": 0.099}}, "ground_state": {"method": "r²SCAN", "program": "our DFT code", "energy_above_hull_meV_per_atom": 60, "magnetic_order": "none"}, "notes_on_the_results": {"notes": ["Within 1.5 eV of the Fermi level the density of states, per eV and atom and averaged over about 0.1 eV, is highest (1.35) at the upper end of that range. Within 1.5 eV of the Fermi level it is lowest (0.16) at the lower end of that range."]}, "run_times": {"this_property": ["Our DFT code, r²SCAN single point with density of states (4 atoms, 500 k-points, 3,610-point k-mesh for the density of states): 37 s on 4 vCPUs (AMD EPYC)."]}}